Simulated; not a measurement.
{"material": "amorphous SiO₂/largely crystalline HfO₂ with an oxide layer of 50% Nb and 50% Zr", "family": "dipole layers between amorphous silica and largely crystalline hafnia", "design": {"dopant": "Nb", "codopant": "Zr", "share": 50}, "added_cations_1e14_per_cm2": {"Nb": 3.63, "Zr": 3.63}, "method": "Learned potentials made this structure. NEP89 quenched the two films, and PET-MAD relaxed them, and then, with every mass set to 25 u, melted the middle of the stack at 5000 K, held it at 3200 K for 4.5 ps, cooled it to 1400 K in 9 ps and then to 100 K, and relaxed it. r²SCAN at 500 eV (PAW, Γ point, dipole correction) then relaxed it for up to 12 steps, towards 0.12 eV/Å. Atoms tagged 0 stayed where the potentials put them, and those tagged 2 moved as one body. The undoped stacks' and crystalline oxides' values were calculated beforehand in the DFT code, with the same PAW files. A threshold shift is the vacuum step of a blank, which is the same stack with a layer of HfO₂, less this stack's.", "check_against_measurements": "This method missed its check: for six elements, differences between mean shifts were 0.32 V off, where 0.25 was allowed and predicting no change gives 0.44. That supports a large change's direction, and not its size. The other quantities are unchecked. No measured shift was compared for Nb. No measured shift was compared for Zr.", "limits": "There is no silicon channel, gate metal or fixed charge, and the layer was put at the interface by hand. The potentials have no explicit long-range electrostatics. PET-MAD's energies favour large dipoles more than r²SCAN's do, so it probably exaggerates differences between layers. The slab's free faces can set its gap. The melt's height is fixed by an assumed volume for each oxide, which the added thickness mostly repeats.", "note": "This is one small glass. Its step scatters from glass to glass by 0.6 to 1.2 V, depending on the layer, so only the mean of many is a prediction. A state's shares are as the DFT code divides it among the atoms, and another division would give other shares.", "zero_of_the_shifts": "The blank only adds HfO₂ to HfO₂, which should shift nothing, yet its vacuum step lies 0.26 ± 0.05 V from that of the stack with no layer, for an unknown cause. So the zero of these shifts is unsure by about that much, and those from the blank were mostly more negative than the measured ones. This layer's mean shift is negative from the blank and positive from the stack with no layer, so the calculation doesn't show which way it moves a threshold.", "threshold_shift_of_all_cells_V": {"mean": -0.132, "standard_error": 0.067, "cells": 126, "mean_from_the_stack_with_no_layer": 0.133}, "r2SCAN": {"vacuum_step_hafnia_less_silica_eV": -1.353, "slab_gap_eV": 3.35, "highest_filled_state_shares": {"O": 0.96, "Si": 0.0, "Hf": 0.04, "Nb": 0.0, "Zr": 0.0}, "lowest_empty_state_shares": {"O": 0.31, "Si": 0.0, "Hf": 0.03, "Nb": 0.61, "Zr": 0.05}, "threshold_shift_V": -0.487, "largest_force_left_eV_per_angstrom": 0.091, "dopants": {"Nb": {"effective_coordination_number": 4.45, "oxygen_bond_angstrom": 1.909, "share_of_its_oxygens_on_Si": 0.06, "share_of_its_oxygens_on_Hf": 0.72}, "Zr": {"effective_coordination_number": 5.73, "oxygen_bond_angstrom": 2.107, "share_of_its_oxygens_on_Si": 0.21, "share_of_its_oxygens_on_Hf": 0.75}}, "Si_O_Si_bridges": 45, "oxygens_on_one_Si": 6, "O_O_bonds": 0}, "structure_from_the_learned_potentials": {"cell_angstrom": [10.5, 10.5, 30.0], "elements": "O Si O Si O O Si Si O Si O Si O O O O Si O O O O Si Si O O O Si O O O O O Si O O O O Si O O O O Si O O Si Si Si O O O Si O O Si O O O O O O Si Si O O O O O Si Si Si Si O Hf O O Hf O O O Hf Hf O O O Hf O Hf O Hf O O Hf O O O O Hf O O O O O Hf Hf O O Hf Hf O O Hf Hf O Hf O O Hf O O O O O O O O Hf O Hf O Hf O O O O O O Hf O O O Hf Hf Hf Nb O Zr O O O O Nb O O Nb O O Zr O O O Zr O O O O O O Zr Nb", "tags": "00111000011111000101011110011001010101110110101111110011011000000000001111222222211212111121222212111111212122222222212111122221112212121111211111111111111111111111111111", "positions_angstrom": [[10.264, 2.8, 5.574], [2.263, 7.018, 7.118], [4.914, 5.182, 12.684], [8.647, 0.38, 11.537], [3.553, 8.73, 10.626], [3.798, 2.827, 8.363], [10.419, 5.594, 7.614], [8.931, 3.667, 6.083], [3.517, 6.931, 6.115], [5.759, 6.422, 13.249], [5.084, 1.458, 10.226], [3.93, 2.57, 9.951], [8.35, 4.326, 11.745], [7.64, 0.562, 10.262], [2.628, 7.058, 8.699], [5.298, 7.05, 7.939], [6.586, 6.3, 8.531], [2.552, 10.216, 14.928], [7.691, 7.498, 8.596], [9.018, 6.633, 10.727], [1.378, 5.684, 6.935], [4.121, 10.175, 14.454], [4.637, 8.981, 11.788], [9.168, 2.551, 10.058], [10.258, 0.14, 11.122], [4.754, 1.205, 6.422], [3.985, 2.627, 6.759], [5.887, 9.483, 10.934], [2.122, 1.816, 13.392], [5.816, 10.239, 8.393], [1.142, 0.468, 6.204], [4.966, 7.717, 12.706], [9.658, 3.0, 8.644], [2.59, 4.156, 12.436], [2.437, 2.69, 6.21], [1.99, 3.955, 14.994], [10.167, 6.987, 8.39], [7.777, 5.749, 11.259], [4.324, 4.047, 10.474], [4.162, 10.098, 12.847], [7.506, 3.908, 5.297], [1.09, 8.265, 10.594], [6.101, 0.214, 9.918], [3.308, 9.922, 7.514], [0.32, 3.212, 11.964], [5.055, 7.336, 6.352], [0.285, 9.56, 9.999], [9.055, 7.521, 9.391], [6.646, 5.693, 10.06], [8.66, 1.778, 12.4], [9.304, 9.063, 9.607], [3.707, 4.968, 11.65], [1.452, 8.335, 6.61], [1.031, 9.946, 8.611], [2.525, 7.562, 10.233], [2.541, 2.156, 10.731], [5.306, 8.948, 6.128], [2.942, 6.29, 11.123], [7.219, 6.458, 12.574], [5.923, 6.235, 5.486], [10.247, 4.506, 8.796], [1.723, 9.815, 7.189], [6.281, 4.722, 6.058], [6.855, 5.044, 7.547], [4.933, 3.802, 6.13], [8.547, 2.899, 7.466], [9.44, 5.187, 6.393], [0.447, 2.175, 8.059], [0.943, 2.064, 6.489], [4.836, 10.209, 7.087], [1.867, 2.756, 12.118], [9.278, 3.035, 11.6], [4.663, 1.191, 14.833], [5.842, 6.094, 20.57], [0.577, 6.415, 24.64], [0.571, 8.857, 24.702], [9.326, 2.469, 24.279], [2.322, 6.464, 22.681], [4.072, 6.414, 24.638], [2.323, 1.217, 22.697], [2.322, 7.71, 24.27], [0.881, 10.046, 16.021], [9.371, 3.068, 18.402], [9.323, 9.189, 22.888], [5.443, 2.656, 18.653], [5.825, 2.469, 24.279], [3.974, 5.605, 21.092], [7.199, 9.136, 19.366], [4.205, 3.211, 16.458], [2.636, 7.182, 17.555], [5.82, 6.468, 22.681], [7.553, 8.405, 15.223], [0.576, 5.052, 23.163], [2.323, 3.935, 22.882], [7.574, 8.857, 24.703], [0.574, 3.614, 24.698], [1.197, 1.477, 16.479], [9.323, 7.713, 24.272], [2.721, 3.095, 18.976], [3.912, 0.734, 17.216], [7.576, 5.181, 21.068], [2.498, 8.363, 19.953], [2.052, 9.239, 17.572], [0.637, 9.297, 19.232], [4.073, 10.304, 23.179], [4.126, 5.915, 16.807], [9.326, 6.465, 22.685], [9.216, 4.265, 20.256], [7.575, 10.305, 23.182], [5.825, 3.94, 22.884], [7.575, 1.172, 24.656], [2.324, 2.467, 24.28], [0.573, 10.304, 23.18], [9.327, 3.935, 22.88], [7.577, 5.051, 23.161], [0.577, 1.17, 24.656], [4.072, 8.855, 24.7], [2.767, 1.955, 20.736], [4.075, 1.169, 24.655], [0.471, 5.226, 20.968], [2.843, 5.642, 18.859], [7.547, 0.037, 20.91], [9.122, 8.559, 19.532], [5.825, 9.193, 22.892], [7.577, 3.614, 24.694], [5.824, 1.221, 22.697], [5.823, 7.711, 24.27], [5.977, 8.001, 20.285], [9.388, 1.073, 20.575], [10.116, 8.929, 17.116], [4.073, 5.051, 23.163], [2.322, 9.19, 22.889], [7.28, 7.829, 17.749], [9.324, 1.216, 22.699], [0.35, 10.208, 21.085], [7.572, 6.417, 24.634], [4.443, 2.852, 21.054], [3.782, 10.004, 18.721], [10.055, 0.577, 18.731], [6.045, 0.184, 18.645], [4.073, 3.612, 24.696], [5.956, 1.711, 20.407], [5.672, 1.654, 16.829], [9.297, 7.257, 17.821], [8.062, 9.992, 14.593], [0.356, 2.567, 20.46], [5.764, 7.584, 16.305], [4.901, 9.023, 15.24], [7.914, 2.586, 20.542], [9.3, 5.907, 16.272], [0.702, 7.144, 18.764], [0.728, 4.95, 15.833], [9.704, 3.576, 15.594], [6.99, 3.391, 16.603], [4.183, 4.336, 18.041], [8.022, 9.871, 12.661], [2.054, 0.635, 19.272], [0.863, 2.3, 18.357], [4.198, 0.356, 20.665], [4.414, 8.263, 17.828], [1.475, 6.716, 15.964], [2.806, 2.08, 15.246], [7.174, 0.678, 15.739], [0.964, 4.306, 17.495], [5.899, 6.301, 14.83], [5.648, 5.209, 18.797], [9.901, 10.194, 14.725], [8.711, 5.419, 18.688], [2.097, 6.442, 20.54], [8.598, 4.12, 16.981]]}, "structure_after_r2SCAN": {"cell_angstrom": [10.5, 10.5, 30.0], "elements": "O Si O Si O O Si Si O Si O Si O O O O Si O O O O Si Si O O O Si O O O O O Si O O O O Si O O O O Si O O Si Si Si O O O Si O O Si O O O O O O Si Si O O O O O Si Si Si Si O Hf O O Hf O O O Hf Hf O O O Hf O Hf O Hf O O Hf O O O O Hf O O O O O Hf Hf O O Hf Hf O O Hf Hf O Hf O O Hf O O O O O O O O Hf O Hf O Hf O O O O O O Hf O O O Hf Hf Hf Nb O Zr O O O O Nb O O Nb O O Zr O O O Zr O O O O O O Zr Nb", "tags": "00111000011111000101011110011001010101110110101111110011011000000000001111222222211212111121222212111111212122222222212111122221112212121111211111111111111111111111111111", "positions_angstrom": [[10.264, 2.8, 5.574], [2.263, 7.018, 7.118], [4.891, 5.28, 12.702], [8.643, 0.415, 11.553], [3.51, 8.789, 10.626], [3.798, 2.827, 8.363], [10.419, 5.594, 7.614], [8.931, 3.667, 6.083], [3.517, 6.931, 6.115], [5.726, 6.534, 13.262], [5.138, 1.528, 10.211], [3.957, 2.613, 9.954], [8.371, 4.384, 11.773], [7.654, 0.568, 10.262], [2.628, 7.058, 8.699], [5.298, 7.05, 7.939], [6.586, 6.3, 8.531], [2.539, 10.329, 14.954], [7.691, 7.498, 8.596], [9.005, 6.685, 10.741], [1.378, 5.684, 6.935], [4.089, 10.366, 14.431], [4.587, 9.079, 11.788], [9.124, 2.585, 10.052], [10.247, 0.149, 11.124], [4.754, 1.205, 6.422], [3.985, 2.627, 6.759], [5.852, 9.548, 10.942], [2.059, 1.909, 13.437], [5.816, 10.239, 8.393], [1.142, 0.468, 6.204], [4.928, 7.82, 12.708], [9.658, 3.0, 8.644], [2.602, 4.193, 12.432], [2.437, 2.69, 6.21], [1.926, 4.148, 14.991], [10.167, 6.987, 8.39], [7.768, 5.794, 11.276], [4.338, 4.096, 10.478], [4.108, 10.223, 12.823], [7.506, 3.908, 5.297], [1.066, 8.269, 10.588], [6.109, 0.253, 9.909], [3.308, 9.922, 7.514], [0.333, 3.245, 11.891], [5.055, 7.336, 6.352], [0.272, 9.574, 9.994], [9.056, 7.538, 9.383], [6.649, 5.707, 10.068], [8.666, 1.828, 12.395], [9.3, 9.084, 9.575], [3.711, 5.019, 11.649], [1.452, 8.335, 6.61], [1.031, 9.946, 8.611], [2.513, 7.592, 10.226], [2.591, 2.178, 10.76], [5.306, 8.948, 6.128], [2.936, 6.332, 11.125], [7.186, 6.513, 12.581], [5.923, 6.235, 5.486], [10.247, 4.506, 8.796], [1.723, 9.815, 7.189], [6.281, 4.722, 6.058], [6.855, 5.044, 7.547], [4.933, 3.802, 6.13], [8.547, 2.899, 7.466], [9.44, 5.187, 6.393], [0.447, 2.175, 8.059], [0.943, 2.064, 6.489], [4.836, 10.209, 7.087], [1.873, 2.798, 12.114], [9.277, 3.08, 11.584], [4.591, 1.396, 14.805], [5.755, 6.346, 20.612], [0.487, 6.679, 24.68], [0.482, 9.121, 24.742], [9.236, 2.733, 24.319], [2.232, 6.728, 22.721], [3.982, 6.678, 24.678], [2.234, 1.481, 22.737], [2.233, 7.974, 24.31], [0.849, 10.218, 16.011], [9.319, 3.313, 18.426], [9.233, 9.453, 22.928], [5.372, 2.88, 18.668], [5.736, 2.733, 24.319], [3.891, 5.859, 21.138], [7.133, 9.378, 19.392], [4.138, 3.422, 16.476], [2.573, 7.394, 17.591], [5.73, 6.732, 22.721], [7.578, 8.564, 15.292], [0.486, 5.316, 23.203], [2.234, 4.199, 22.922], [7.484, 9.121, 24.744], [0.484, 3.878, 24.738], [1.142, 1.641, 16.499], [9.233, 7.977, 24.312], [2.648, 3.306, 18.985], [3.846, 0.946, 17.21], [7.497, 5.439, 21.099], [2.461, 8.6, 19.964], [1.989, 9.46, 17.602], [0.561, 9.542, 19.258], [3.984, 10.567, 23.22], [4.054, 6.112, 16.842], [9.236, 6.729, 22.725], [9.135, 4.519, 20.286], [7.485, 10.569, 23.222], [5.735, 4.203, 22.924], [7.485, 1.436, 24.696], [2.234, 2.731, 24.32], [0.484, 10.568, 23.22], [9.238, 4.199, 22.92], [7.487, 5.315, 23.201], [0.487, 1.434, 24.696], [3.982, 9.119, 24.74], [2.683, 2.177, 20.757], [3.985, 1.433, 24.695], [0.385, 5.474, 21.005], [2.763, 5.862, 18.902], [7.462, 0.284, 20.942], [9.053, 8.806, 19.55], [5.735, 9.457, 22.932], [7.487, 3.878, 24.734], [5.734, 1.485, 22.737], [5.733, 7.975, 24.31], [5.899, 8.25, 20.304], [9.312, 1.319, 20.616], [10.068, 9.163, 17.146], [3.984, 5.315, 23.203], [2.233, 9.454, 22.929], [7.21, 8.054, 17.789], [9.235, 1.48, 22.739], [0.279, 10.455, 21.121], [7.482, 6.68, 24.674], [4.354, 3.088, 21.074], [3.711, 10.226, 18.728], [9.96, 0.816, 18.77], [5.963, 0.408, 18.665], [3.983, 3.876, 24.736], [5.876, 1.953, 20.434], [5.617, 1.86, 16.847], [9.234, 7.496, 17.837], [8.004, 10.16, 14.627], [0.285, 2.796, 20.476], [5.727, 7.801, 16.311], [4.966, 9.257, 15.191], [7.842, 2.832, 20.56], [9.269, 6.139, 16.299], [0.63, 7.392, 18.816], [0.67, 5.167, 15.823], [9.639, 3.8, 15.627], [6.939, 3.599, 16.628], [4.102, 4.542, 18.077], [8.003, 9.937, 12.692], [1.973, 0.864, 19.28], [0.782, 2.516, 18.366], [4.116, 0.604, 20.677], [4.35, 8.492, 17.794], [1.417, 6.93, 16.008], [2.748, 2.282, 15.28], [7.097, 0.842, 15.771], [0.92, 4.518, 17.482], [5.852, 6.486, 14.851], [5.547, 5.432, 18.861], [9.829, 10.418, 14.76], [8.637, 5.655, 18.705], [2.017, 6.692, 20.571], [8.535, 4.353, 17.008]]}, "run_times": ["melt and quench of 2 cells with the learned potential PET-MAD, 64 runs (170 atoms): 2,002 to 7,638 s each on 4 vCPUs (AMD EPYC, Intel Xeon).", "r²SCAN relaxation, 128 runs (170 atoms): 120 to 1,322 s each on 16 vCPUs (AMD EPYC, Intel Xeon).", "HSE06 single point, 4 runs (170 atoms): 693 to 792 s each on 16 vCPUs (AMD EPYC)."]}